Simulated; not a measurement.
{"formula": "CsLiAm2O4", "space_group": "Cmcm", "property": "Bader charges", "method": {"name": "r²SCAN, with Bader's analysis of the density", "program": "our DFT code", "known_error": "In our tests on over 100 crystals, our DFT code's and VASP's mean charges of an element differed by 0.01 e in the median, and by about 0.3 e at most, in perchlorates, where our DFT code's match a calculation with all the electrons."}, "notes": ["Sites are numbered by element in the order of the structure's list, and are given only where an element's atoms differ by 0.05 e or more.", "A Bader charge is not an oxidation state: in a salt it's usually smaller, and in an alloy it also counts how the atoms share the space.", "Our own script averages the atoms' charges, and gives any maximum of the density on a bond between two like atoms of a non-metal or metalloid to those atoms.", "Electrons between the atoms, as in an electride, count as an atom's unless the density has a maximum there.", "The values leave out spin–orbit coupling.", "The remaining notes are on the crystal's structure and ground state.", "Nearly all the compounds of Am from which the hull is built are copies of like elements' compounds, so a missing competing phase is likelier than usual.", "A partly filled 5f shell has several states in r²SCAN, and a calculation can end in one that is up to 0.1 eV per atom above the lowest, with another gap and another ranking of the magnetic orders. In our tests against measurement, r²SCAN bound trivalent americium too weakly, by about 0.8 eV for each Am atom, and tetravalent by 0.4. So it can make americium divalent where it really isn't.", "The ground state's moments on americium are the spins alone, without the orbital moments that spin–orbit coupling brings. In trivalent americium, the usual kind, the orbital moment cancels the spin, so americium may really have no moment.", "r²SCAN can give a metal moments that are too large, or that the real one lacks, and can choose the wrong order."], "caution": "The crystal's structure or ground state is in some doubt; see the notes after the results.", "values": {"mean_charges_e": {"Cs": 0.78, "Li": 0.88, "Am": 1.94, "O": -1.39}, "charges_of_unlike_sites_e": {"O1": -1.38, "O2": -1.44, "O3": -1.36}, "mean_basin_volumes_Å3": {"Cs": 30.7, "Li": 2.9, "Am": 18.7, "O": 15.0}}, "structure": {"cell": {"a": 3.612, "b": 12.193, "c": 11.903}, "sites": [["Cs", "4c", 0, 0.1008, 0.25], ["Li", "4c", 0, 0.821, 0.25], ["Am", "8f", 0, 0.3684, 0.0556], ["O", "4a", 0, 0, 0], ["O", "4c", 0, 0.3884, 0.25], ["O", "8f", 0, 0.241, 0.5974]], "relaxed_in": "r²SCAN", "starting_structure": "a guess, made by putting other elements into another crystal's structure, with its cell estimated from like compounds, by learned potentials and a fit to DFT's volumes"}, "ground_state": {"method": "r²SCAN", "program": "our DFT code", "energy_above_hull_meV_per_atom": 0, "magnetic_order": "ferromagnetic"}, "notes_on_the_results": {"notes": ["The remaining notes are on the crystal's structure and ground state.", "r²SCAN puts the filled 5f levels of americium too high and the empty ones too low, which can close a gap, and then makes its magnetic order unreliable. Such salts are usually insulators, so the real crystal may well have a gap.", "Spin–orbit coupling takes the ground state's density of states at the Fermi level from 0.24 to 0.29 per eV per atom."]}, "run_times": {"this_property": ["Our DFT code, r²SCAN single point with Bader charges (16 atoms, 324 k-points, spin-polarised): 67 s on 16 vCPUs (Intel Xeon)."]}}